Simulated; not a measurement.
{"formula": "V2WMo", "space_group": "F-43m", "property": "orbital make-up of the electronic states", "method": {"name": "r²SCAN, with Löwdin's projections of the states", "program": "our DFT code", "known_error": "In our tests on 61 crystals, our DFT code and VASP agreed within 0.05 eV on a centre and 1 point on a share nine times in ten, but another choice of orbitals often changes a share by 10 to 60% of itself, and typically moves a centre by 0.1 eV, or by 0.3 for an early metal's d and 0.7 for a metal's p."}, "notes": ["Our DFT code projects the states on free atoms' orbitals, made orthogonal by Löwdin's method, and our own script averages over energy, so counts and shares are approximate.", "A shell's centre is the mean energy of the middle 80% of its filled states, over all its element's atoms, and its marks are the means around their 10% and 90% points. Its count includes its share of the bonds, so a formally empty shell has one too.", "Energies are from the Fermi level, and states are counted down to −17 eV. A shell may have gaps between its marks, so its centre is a mean and needn't be a level. Weight in a distant band can pull a mark far out, and the centre too.", "Densities of states are of both spins, and are converged to about 5%, except beside narrow peaks and in dips. Those at the Fermi level are averaged over about 0.1 eV, so beside a steep edge they take in its tail.", "The rest of the states lies in shells that aren't named, such as most elements' outer s, or in no orbital, as between the atoms. Most metals' empty p shells aren't projected on, so their neighbours' counts and shares take in part of that weight.", "These states are calculated without spin–orbit coupling, which would split W 5d."], "caution": "The crystal's structure or ground state is in some doubt; see the notes after the results.", "values": {"filled_shells": {"V 3d": {"electrons_per_atom": 3.9, "centre_eV": -1.41, "lower_mark_eV": -3.5, "upper_mark_eV": -0.3}, "W 5d": {"electrons_per_atom": 5.0, "centre_eV": -2.35, "lower_mark_eV": -4.0, "upper_mark_eV": -0.7}, "Mo 4d": {"electrons_per_atom": 5.4, "centre_eV": -2.42, "lower_mark_eV": -4.1, "upper_mark_eV": -0.7}}, "states_at_the_fermi_level_per_eV_per_atom": 0.89, "mean_states_per_eV_per_atom_in_ranges_from_the_fermi_level": {"−1.5 to 0 eV": 1.35, "−0.3 to 0 eV": 1.22, "0 to 0.3 eV": 0.59, "0 to 1.5 eV": 0.55}, "shares_at_the_fermi_level_percent": {"V 3d": 62, "Mo 4d": 12, "W 5d": 11, "the rest": 15}, "states_at_the_fermi_level_per_eV_per_atom_of_its_element": {"V 3d": 1.1, "W 5d": 0.4, "Mo 4d": 0.43}}, "structure": {"cell": {"a": 6.141}, "sites": [["V", "4a", 0, 0, 0], ["V", "4c", 0.25, 0.25, 0.25], ["W", "4b", 0.5, 0.5, 0.5], ["Mo", "4d", 0.75, 0.75, 0.75]], "relaxed_in": "r²SCAN", "starting_structure": "a calculated one from the Open Quantum Materials Database"}, "ground_state": {"method": "r²SCAN", "program": "our DFT code", "energy_above_hull_meV_per_atom": 18, "magnetic_order": "none"}, "notes_on_the_results": {"notes": ["Within 1.5 eV of the Fermi level the density of states, per eV and atom and averaged over about 0.1 eV, is highest (1.83) at −0.50 eV. It stays above half of that from −1.23 to −0.03 eV. Within 1.5 eV of the Fermi level it is lowest (0.37) at +0.85 eV.", "The remaining notes are on the crystal's structure and ground state.", "Another structure of this formula, one from the Materials Project in space group Fm-3m, lies 8 meV per atom below the crystal."]}, "run_times": {"this_property": ["Our DFT code, r²SCAN single point with density of states (4 atoms, 10×10×10 k-mesh, 19×19×19 k-mesh for the density of states): 34 s on 4 vCPUs (Intel Xeon)."]}}